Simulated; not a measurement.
{"formula": "CaFe2O2(PO4)2", "space_group": "Fddd", "property": "Bader charges", "method": {"name": "r²SCAN+U (U = 2.5 eV on Fe), with Bader's analysis of the density", "program": "our DFT code", "known_error": "In our tests on over 100 crystals, our DFT code's and VASP's mean charges of an element differed by 0.01 e in the median, and by about 0.3 e at most, in perchlorates, where our DFT code's match a calculation with all the electrons."}, "notes": ["Sites are numbered by element in the order of the structure's list, and are given only where an element's atoms differ by 0.05 e or more.", "A Bader charge is not an oxidation state: in a salt it's usually smaller, and in an alloy it also counts how the atoms share the space.", "Our own script averages the atoms' charges, and gives any maximum of the density on a bond between two like atoms of a non-metal or metalloid to those atoms.", "Electrons between the atoms, as in an electride, count as an atom's unless the density has a maximum there.", "The remaining notes are on the crystal's structure and ground state.", "r²SCAN+U can choose the wrong magnetic order, or give one to a crystal that really has none."], "caution": "The crystal's structure or ground state is in some doubt; see the notes after the results.", "structure": {"origin_choice": 2, "cell": {"a": 7.266, "b": 11.534, "c": 15.581}, "sites": [["Ca", "8a", 0.125, 0.125, 0.125], ["Fe", "16d", 0.5, 0.5, 0.5], ["P", "16g", 0.125, 0.125, 0.3323], ["O", "16g", 0.125, 0.125, 0.5495], ["O", "32h", 0.0443, 0.3675, 0.5242], ["O", "32h", 0.109, 0.0178, 0.859]], "relaxed_in": "r²SCAN+U (U = 2.5 eV on Fe)", "starting_structure": "a calculated one from the Alexandria database"}, "values": {"mean_charges_e": {"Ca": 1.69, "Fe": 2.04, "P": 3.89, "O": -1.35}, "charges_of_unlike_sites_e": {"O1": -0.79, "O2": -1.51, "O3": -1.48}, "mean_basin_volumes_Å3": {"Ca": 12.0, "Fe": 7.2, "P": 2.7, "O": 13.1}}, "ground_state": {"method": "r²SCAN+U", "program": "our DFT code", "energy_above_hull_meV_per_atom": 118, "magnetic_order": "ferromagnetic", "kind_of_order_is_decided_in_this_method": false}, "notes_on_the_results": {"notes": ["The remaining notes are on the crystal's structure and ground state.", "Started from a learned potential's guess instead, DFT relaxes the crystal into another form, with space group Fddd and 11.07 Å³ per atom, which is 65 meV per atom lower, and which the energy above the hull doesn't count.", "The magnetic order is undecided, since the lowest states are too close to rank with confidence.", "The gap depends on the order: in r²SCAN+U and on the same k-points, another state, with opposed spins and no net moment, has a gap of 0.45 eV.", "The crystal comes out as a metal with its U, which suits insulators: a U favours moments, and an order of charges or orbitals that would open a gap can be missed."]}, "run_times": {"this_property": ["Our DFT code, r²SCAN+U single point with Bader charges (30 atoms, 360 k-points, spin-polarised): 2.0 min on 16 vCPUs (AMD EPYC)."]}}